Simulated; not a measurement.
{"reaction": "[Re(CO)5]2 → 2 Re(CO)5", "what": "Splitting the dimer of pentacarbonylrhenium, in the gas", "ligands": {"CO": "carbonyl"}, "about": "Each species is calculated as one uncharged molecule in vacuum, in its lowest form found, whatever its form in a real solid, liquid or vapour. Molecules are chosen to fill series, and some have never been made.", "method": {"program": "The DFT code, in Gaussian basis sets, with all electrons and scalar relativity (X2C).", "structures": "Shapes, conformers and spins were searched with the learned potential OrbMol-v2. The lowest few of each spin were then relaxed in PBE0-D3(BJ), which also gave the harmonic vibrations. That used x2c-TZVPPall on C and H, and the energies' basis on other atoms.", "energies": "Single points on those structures, each with a search for lower electronic states, in x2c-TZVPPall (quadruple zeta from K on) with added diffuse functions, and with no counterpoise correction. Open shells are unrestricted, and so is a singlet where that lowers it. Each species has the spin that is lowest in ωB97M-V, which is the main method. ωB97M(2) is a double hybrid. Its second-order term can fail badly for a partly filled d shell, above all in the first row.", "CCSD(T)": "On restricted Hartree–Fock orbitals, in x2c-TZVPPall, plus MP2's change on going to x2c-QZVPPall with added diffuse functions. Hf to Hg instead have cc-pwCVTZ-PP and cc-pwCVQZ-PP, with core potentials. The valence is correlated, with any shells just under it, and the rest is frozen. It isn't extrapolated to a complete basis.", "thermal_terms": "An ideal gas at 1 bar, of rigid rotors with PBE0-D3(BJ)'s unscaled harmonic vibrations. The entropy of modes under about 100 cm⁻¹ is damped by Grimme's formula. Only one conformer counts, so entropies and free energies of floppy molecules are rough. All the methods share these terms, and the spin–orbit shift.", "charges_and_bond_orders": "Intrinsic charges and spin populations come from the DFT code's own form of intrinsic atomic orbitals, and bond orders are Wiberg–Mayer indices in similar orbitals.", "spin_orbit_coupling": "Its shift is that of self-consistent two-component PBE0, in a triple-zeta basis with spin–orbit core potentials on heavy atoms. A light degenerate radical has its first-order lowering instead, and a free F, Cl or Br atom has its hydride's shift plus that lowering (an atom's from the DFT code's built-in PBE atom)."}, "check_against_measurements": "This reaction counts as unchecked, as the check had too few cases like it. On 20 measured enthalpies of splitting dimers (halides of Li, Na, K, Al, Ga, In, Sn and Fe, and Al2Me6), ωB97M-V is off by a mean of 5 kJ/mol (3.1%), and passes the marks that were set beforehand.", "check_of_the_search": "Of 139 random reactions that were searched again, with 2.5 times the effort and other random starts, 0 of 263 species and 2 of 32 saddles came out over 4 kJ/mol lower. The largest fall in a barrier was 41 kJ/mol (13%). The reaction enthalpies moved by a mean of 0.1 kJ/mol (0.04%). That leaves out 1 whose repeat hadn't ended.", "products_less_reactants": {"enthalpy_at_298_K_kJ_per_mol": {"ωB97M-V": 246.3, "PBE0-D3(BJ)": 237.9, "r²SCAN-D4": 216.7, "ωB97M(2)": 277.3, "CCSD(T)": 258.2}, "agreement": "The 5 values agree on its sign. They span 61 kJ/mol, or 25% of ωB97M-V's.", "its_parts_kJ_per_mol": {"ωB97M-V electronic energy": 254.8, "spin–orbit shift": -0.9, "PBE0-D3(BJ) zero-point energy": -6.5, "heating to 298 K": -1.1}, "PBE0-D3(BJ)_entropy_at_298_K_J_per_mol_K": 215, "ωB97M-V_Gibbs_energy_at_1_bar_kJ_per_mol": {"298 K": 182, "500 K": 135, "700 K": 89}, "D3(BJ)_dispersion's_part_of_PBE0's_value_kJ_per_mol": 46.4}, "repeat_with_ωB97M-V's_structures": {"reaction": {"enthalpy_at_298_K_kJ_per_mol": {"ωB97M-V": 246.9, "PBE0-D3(BJ)": 236.4, "r²SCAN-D4": 217.4, "ωB97M(2)": 279.1}, "change_from_the_first_kJ_per_mol": {"ωB97M-V electronic energy": 0.3, "zero-point energy": 0.4}}}, "ceilings_on_the_rate": {"method": "A rough ceiling, as no path was searched: the equilibrium constant, times the rate at which the two products would rejoin if every collision of hard spheres 5 Å across did so, and at most kT/h. A barrier to rejoining, a change of spin or the need to line up makes the real rate lower, perhaps by powers of ten. It's the forward rate alone, in the high-pressure limit, so a small molecule at a reactor's pressure can be far slower, and a surface far faster. The rates aren't checked against measurements, and an error of 10 kJ/mol changes one 8-fold at 300 °C. The methods share their entropies, whose error can be tenfold too, and isn't in the spread.", "200 °C": {"log10_of_the_rate_per_s": {"ωB97M-V": -6.5, "PBE0-D3(BJ)": -5.5, "r²SCAN-D4": -3.2, "ωB97M(2)": -9.9, "CCSD(T)": -7.8}, "spread_across_methods_in_powers_of_ten": 6.7, "in_ωB97M-V": {"set_by": "the products' parting", "ΔH_kJ_per_mol": 244, "log10_of_the_prefactor_of_exp(−ΔH/RT)_per_s": 20.5}}, "300 °C": {"log10_of_the_rate_per_s": {"ωB97M-V": -1.7, "PBE0-D3(BJ)": -0.9, "r²SCAN-D4": 1.0, "ωB97M(2)": -4.5, "CCSD(T)": -2.8}, "spread_across_methods_in_powers_of_ten": 5.5, "in_ωB97M-V": {"set_by": "the products' parting", "ΔH_kJ_per_mol": 243, "log10_of_the_prefactor_of_exp(−ΔH/RT)_per_s": 20.4}}, "400 °C": {"log10_of_the_rate_per_s": {"ωB97M-V": 1.7, "PBE0-D3(BJ)": 2.4, "r²SCAN-D4": 4.0, "ωB97M(2)": -0.7, "CCSD(T)": 0.8}, "spread_across_methods_in_powers_of_ten": 4.7, "in_ωB97M-V": {"set_by": "the products' parting", "ΔH_kJ_per_mol": 241, "log10_of_the_prefactor_of_exp(−ΔH/RT)_per_s": 20.4}}}, "species": [{"species": "[Re(CO)5]2", "name": "pentacarbonylrhenium dimer", "formula": "C10O10Re2", "spin": "singlet", "spins_tried": ["singlet", "triplet", "septet"], "starts_relaxed": {"by the learned potential": 62, "by DFT, until clearly higher": 7}, "in_PBE0-D3(BJ)": {"bonds_to_the_centre": [{"ligand": "CO", "count": 8, "distances_Å": {"Re–C": 1.989}, "bond_order": 0.82, "relaxed_force_constant_N_per_m": 276, "ligand's_intrinsic_charge_e": -0.07}, {"ligand": "CO", "count": 2, "distances_Å": {"Re–C": 1.927}, "bond_order": 0.98, "relaxed_force_constant_N_per_m": 364, "ligand's_intrinsic_charge_e": -0.08}], "angles_degrees": {"C–Re–C": [90, 94, 172]}, "distance_between_the_centres_Å": 3.078, "bond_order_between_the_centres": 0.18, "centre's_charge_e": {"intrinsic": 0.36, "Bader": 1.14}, "dipole_moment_D": 0.0, "highest_filled_level_eV": -7.1, "orbital_gap_eV": 5.01, "zero_point_energy_kJ_per_mol": 228.0, "entropy_at_298_K_J_per_mol_K": 678, "strongest_harmonic_infrared_bands_[cm⁻¹,km/mol]": [[421, 139], [620, 633], [2082, 1675], [2118, 5583], [2168, 940]], "atoms_Å": "Re 0.000 0.000 0.000; C -2.134 2.623 -1.062; O -2.678 2.532 -2.057; C 0.310 0.733 -1.823; O 0.483 1.162 -2.862; C -1.852 -0.500 -0.527; O -2.914 -0.775 -0.825; C -0.418 -0.479 1.885; O -0.661 -0.742 2.964; C 0.734 -1.731 -0.422; O 1.170 -2.757 -0.672; Re -1.173 2.765 0.674; C 1.744 0.754 0.589; O 2.736 1.195 0.927; C 0.409 3.510 -0.274; O 1.317 3.925 -0.818; C -0.105 2.653 2.348; O 0.510 2.579 3.302; C -2.648 1.766 1.560; O -3.486 1.185 2.063; C -1.908 4.496 1.096; O -2.343 5.522 1.346"}}, {"species": "Re(CO)5", "name": "pentacarbonylrhenium", "formula": "C5O5Re", "spin": "doublet", "⟨S²⟩_in_ωB97M-V": 0.758, "spins_tried": ["doublet", "quartet"], "starts_relaxed": {"by the learned potential": 22, "by DFT, until clearly higher": 4}, "in_PBE0-D3(BJ)": {"bonds_to_the_centre": [{"ligand": "CO", "count": 4, "distances_Å": {"Re–C": 1.99}, "bond_order": 0.85, "relaxed_force_constant_N_per_m": 274, "ligand's_intrinsic_charge_e": -0.09}, {"ligand": "CO", "count": 1, "distances_Å": {"Re–C": 1.908}, "bond_order": 1.09, "relaxed_force_constant_N_per_m": 376, "ligand's_intrinsic_charge_e": -0.08}], "angles_degrees": {"C–Re–C": [89, 95, 169]}, "centre's_charge_e": {"intrinsic": 0.42, "Bader": 1.19}, "centre's_intrinsic_spin_population": 0.33, "dipole_moment_D": 0.62, "highest_filled_level_eV": -5.99, "orbital_gap_eV": 2.3, "zero_point_energy_kJ_per_mol": 110.8, "entropy_at_298_K_J_per_mol_K": 446, "strongest_harmonic_infrared_bands_[cm⁻¹,km/mol]": [[417, 62], [605, 106], [615, 98], [2086, 1033], [2094, 3884]], "atoms_Å": "Re 0.000 0.000 0.000; C -1.432 -1.241 -0.609; O -2.253 -1.944 -0.964; C 1.252 -0.836 -1.302; O 1.965 -1.307 -2.054; C 1.324 1.452 0.314; O 2.078 2.288 0.485; C -1.360 1.047 1.007; O -2.141 1.651 1.574; C 0.545 -1.066 1.486; O 0.871 -1.705 2.376"}}], "notes_on_the_results": {"remarks": ["The dimer is held by a bond between its centres, with no bridge."]}, "run_times": ["search over shapes, conformers and spins, with the learned potential OrbMol-v2, 2 runs (11 to 22 atoms): 60 to 354 s each on 4 vCPUs (AMD EPYC, Intel Xeon).", "PBE0-D3(BJ) relaxations and vibrations, in the DFT code (22 atoms): 363 s on one H200.", "single points in four functionals, with PBE0's charges and bond orders, in the DFT code, 2 runs (22 atoms): 373 to 609 s each on 16 vCPUs (AMD EPYC, Intel Xeon).", "PBE0-D3(BJ) relaxations and vibrations, in the DFT code (11 atoms): 1,449 s on 8 vCPUs (AMD EPYC).", "single points in four functionals, with PBE0's charges and bond orders, in the DFT code, 2 runs (11 atoms): 106 to 204 s each on 8 vCPUs (AMD EPYC).", "PBE0 single points without and with spin–orbit coupling, in the DFT code (22 atoms): 53 s on 16 vCPUs (Intel Xeon).", "CCSD(T) in a triple-zeta basis, and MP2 in a quadruple-zeta one, in the DFT code, 2 runs (11 to 22 atoms): 67 to 208 s each on one H200.", "PBE0 single points without and with spin–orbit coupling, in the DFT code (11 atoms): 29 s on 8 vCPUs (AMD EPYC).", "ωB97M-V relaxation and vibrations, in the DFT code (22 atoms): 999 s on 32 vCPUs (Intel Xeon).", "ωB97M-V relaxation and vibrations, in the DFT code (11 atoms): 1,539 s on 16 vCPUs (AMD EPYC)."]}